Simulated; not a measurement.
{"material": "amorphous SiO₂/largely crystalline HfO₂ with an oxide layer of 75% Ca and 25% Li", "family": "dipole layers between amorphous silica and largely crystalline hafnia", "design": {"dopant": "Ca", "codopant": "Li", "share": 25}, "added_cations_1e14_per_cm2": {"Ca": 5.44, "Li": 1.81}, "method": "Learned potentials made this structure. NEP89 quenched the two films, and PET-MAD relaxed them, and then, with every mass set to 25 u, melted the middle of the stack at 5000 K, held it at 3200 K for 4.5 ps, cooled it to 1400 K in 9 ps and then to 100 K, and relaxed it. r²SCAN at 500 eV (PAW, Γ point, dipole correction) then relaxed it for up to 12 steps, towards 0.12 eV/Å. Atoms tagged 0 stayed where the potentials put them, and those tagged 2 moved as one body. The undoped stacks' and crystalline oxides' values were calculated beforehand in the DFT code, with the same PAW files. A threshold shift is the vacuum step of a blank, which is the same stack with a layer of HfO₂, less this stack's.", "check_against_measurements": "This method missed its check: for six elements, differences between mean shifts were 0.32 V off, where 0.25 was allowed and predicting no change gives 0.44. That supports a large change's direction, and not its size. The other quantities are unchecked. No measured shift was compared for Ca. No measured shift was compared for Li.", "limits": "There is no silicon channel, gate metal or fixed charge, and the layer was put at the interface by hand. The potentials have no explicit long-range electrostatics. PET-MAD's energies favour large dipoles more than r²SCAN's do, so it probably exaggerates differences between layers. The slab's free faces can set its gap. The melt's height is fixed by an assumed volume for each oxide, which the added thickness mostly repeats.", "note": "This is one small glass. Its step scatters from glass to glass by 0.6 to 1.2 V, depending on the layer, so only the mean of many is a prediction. A state's shares are as the DFT code divides it among the atoms, and another division would give other shares.", "zero_of_the_shifts": "The blank only adds HfO₂ to HfO₂, which should shift nothing, yet its vacuum step lies 0.26 ± 0.05 V from that of the stack with no layer, for an unknown cause. So the zero of these shifts is unsure by about that much, and those from the blank were mostly more negative than the measured ones.", "threshold_shift_of_all_cells_V": {"mean": -0.834, "standard_error": 0.082, "cells": 124, "mean_from_the_stack_with_no_layer": -0.563}, "r2SCAN": {"vacuum_step_hafnia_less_silica_eV": -1.495, "slab_gap_eV": 4.192, "highest_filled_state_shares": {"O": 0.95, "Si": 0.0, "Hf": 0.04, "Li": 0.0, "Ca": 0.0}, "lowest_empty_state_shares": {"O": 0.41, "Si": 0.0, "Hf": 0.59, "Li": 0.0, "Ca": 0.0}, "threshold_shift_V": 0.002, "largest_force_left_eV_per_angstrom": 0.092, "dopants": {"Ca": {"effective_coordination_number": 4.25, "oxygen_bond_angstrom": 2.315, "share_of_its_oxygens_on_Si": 0.32, "share_of_its_oxygens_on_Hf": 0.86}, "Li": {"effective_coordination_number": 2.68, "oxygen_bond_angstrom": 1.964, "share_of_its_oxygens_on_Si": 0.17, "share_of_its_oxygens_on_Hf": 1.0}}, "Si_O_Si_bridges": 44, "oxygens_on_one_Si": 9, "O_O_bonds": 0}, "HSE06_on_that_structure": {"vacuum_step_hafnia_less_silica_eV": -1.629, "slab_gap_eV": 5.142}, "structure_from_the_learned_potentials": {"cell_angstrom": [10.5, 10.5, 28.0], "elements": "O Si Si O O Si Si O O Si O O Si O O O O O Si O O O O O O O O O Si O O Si O O O Si Si O O O Si O O O Si O O Si O O Si Si Si O Si O O O O Si O O Si Si Si O Si Si O O O O Hf Hf O Hf Hf O O O Hf Hf O O O O O O O O O O Hf O O O Hf Hf Hf O O O O O O Hf O Hf O O O O O O O O O Hf Hf Hf O O O Hf O O O Hf O O Hf Hf Hf O O Hf O O Hf O O Hf O Hf O O Li O Ca Ca Ca O Li O Ca O Ca O Ca", "tags": "100010111110100100110000101010101110111100001000010111000110101000100110121112112212122212122221121221112221121211222221211111121211212222111122111111111111111", "positions_angstrom": [[10.217, 0.114, 9.75], [2.773, 7.508, 5.908], [5.548, 6.995, 6.713], [3.584, 1.217, 7.654], [2.387, 1.822, 9.983], [3.217, 6.475, 8.419], [10.388, 5.094, 10.399], [2.736, 3.377, 12.171], [3.951, 10.286, 9.856], [4.181, 9.743, 11.369], [8.212, 2.412, 9.291], [2.497, 7.604, 7.508], [1.644, 2.66, 11.138], [8.548, 8.969, 5.751], [0.393, 4.509, 6.487], [0.332, 9.664, 12.339], [6.854, 7.806, 7.224], [10.115, 5.268, 8.85], [3.724, 1.264, 9.255], [7.375, 9.285, 14.939], [9.142, 8.653, 8.321], [6.147, 5.694, 5.951], [2.276, 0.732, 5.521], [8.913, 0.657, 7.288], [1.021, 3.972, 10.467], [10.33, 0.14, 5.143], [0.438, 1.696, 11.742], [8.212, 4.478, 7.194], [10.145, 0.262, 11.363], [4.796, 1.503, 5.371], [9.047, 4.418, 11.01], [2.027, 4.667, 6.441], [3.021, 6.924, 9.885], [8.029, 8.29, 10.939], [4.968, 2.236, 9.659], [0.05, 9.358, 8.741], [5.26, 3.814, 9.394], [3.765, 0.183, 12.622], [5.822, 9.6, 11.466], [2.876, 8.65, 11.666], [6.69, 4.342, 6.652], [7.545, 0.778, 5.027], [4.416, 7.71, 5.756], [2.776, 3.269, 6.031], [7.367, 9.7, 10.829], [5.593, 3.934, 7.794], [2.401, 5.958, 5.473], [9.656, 5.201, 7.303], [9.346, 6.672, 6.692], [8.503, 0.224, 11.73], [8.824, 0.057, 5.756], [3.485, 4.86, 11.694], [1.857, 7.413, 10.881], [0.978, 8.425, 9.766], [1.202, 10.078, 5.848], [2.55, 5.073, 7.929], [4.798, 6.534, 8.073], [0.286, 6.496, 11.138], [4.041, 4.588, 10.147], [6.364, 1.635, 5.784], [6.603, 4.313, 10.159], [6.475, 1.238, 7.366], [7.875, 3.377, 10.565], [3.366, 1.736, 6.138], [7.773, 1.135, 8.35], [0.888, 9.844, 7.439], [6.633, 10.144, 16.121], [8.456, 7.984, 7.016], [6.737, 3.186, 5.539], [2.484, 6.09, 12.0], [7.292, 10.495, 9.413], [1.851, 8.677, 5.255], [4.796, 3.088, 18.821], [4.539, 2.189, 22.547], [7.383, 2.741, 11.976], [6.482, 3.1, 16.175], [1.132, 8.679, 18.801], [2.788, 1.04, 22.971], [7.855, 3.333, 14.636], [4.659, 3.778, 16.978], [2.786, 10.106, 21.444], [6.291, 10.105, 21.442], [6.686, 2.366, 18.192], [4.538, 3.442, 20.965], [9.829, 9.612, 19.326], [6.29, 8.732, 22.912], [9.789, 8.731, 22.923], [8.049, 8.694, 20.96], [6.484, 1.156, 15.563], [2.786, 6.293, 22.972], [6.286, 10.122, 19.387], [4.538, 0.717, 21.156], [9.786, 4.851, 21.448], [8.038, 5.97, 21.152], [6.289, 1.04, 22.97], [2.464, 10.131, 19.322], [7.87, 8.928, 18.875], [4.538, 7.439, 22.544], [1.374, 7.057, 15.991], [1.03, 8.693, 20.96], [8.041, 3.444, 20.963], [8.67, 7.565, 17.535], [6.256, 4.725, 19.327], [5.309, 3.34, 14.505], [1.037, 0.72, 21.155], [2.785, 4.852, 21.45], [4.537, 5.967, 21.157], [8.553, 3.075, 18.802], [8.157, 4.18, 17.111], [6.29, 3.481, 22.918], [6.084, 5.954, 16.833], [8.04, 0.72, 21.152], [4.037, 1.349, 18.395], [3.512, 8.016, 18.397], [1.037, 3.442, 20.968], [2.784, 8.732, 22.912], [6.288, 6.292, 22.971], [8.04, 2.187, 22.546], [6.288, 4.853, 21.447], [7.49, 5.968, 18.165], [4.539, 8.692, 20.96], [3.255, 4.76, 19.067], [0.908, 5.103, 15.81], [4.354, 6.248, 17.959], [1.046, 6.864, 18.039], [9.779, 0.186, 15.016], [9.423, 4.842, 19.274], [8.04, 7.439, 22.543], [0.646, 9.185, 16.888], [9.784, 3.479, 22.922], [2.04, 9.843, 13.485], [9.238, 9.0, 15.873], [1.035, 7.44, 22.545], [3.273, 6.28, 16.335], [9.785, 6.288, 22.972], [9.788, 10.101, 21.446], [9.788, 1.036, 22.973], [1.036, 5.968, 21.156], [4.447, 9.856, 18.595], [2.145, 8.266, 14.577], [5.276, 9.62, 16.786], [6.615, 4.23, 13.174], [2.788, 3.482, 22.923], [1.037, 2.186, 22.55], [4.757, 4.999, 12.673], [2.244, 0.876, 14.68], [3.947, 1.506, 13.967], [7.9, 10.123, 17.215], [8.091, 1.154, 13.835], [0.997, 4.663, 18.21], [9.194, 5.132, 15.139], [7.795, 5.737, 13.433], [1.064, 1.722, 19.552], [10.294, 2.302, 18.263], [3.529, 4.601, 14.936], [9.967, 7.393, 14.937], [9.066, 7.402, 12.57], [6.444, 7.464, 18.974], [0.826, 0.966, 16.346]]}, "structure_after_r2SCAN": {"cell_angstrom": [10.5, 10.5, 28.0], "elements": "O Si Si O O Si Si O O Si O O Si O O O O O Si O O O O O O O O O Si O O Si O O O Si Si O O O Si O O O Si O O Si O O Si Si Si O Si O O O O Si O O Si Si Si O Si Si O O O O Hf Hf O Hf Hf O O O Hf Hf O O O O O O O O O O Hf O O O Hf Hf Hf O O O O O O Hf O Hf O O O O O O O O O Hf Hf Hf O O O Hf O O O Hf O O Hf Hf Hf O O Hf O O Hf O O Hf O Hf O O Li O Ca Ca Ca O Li O Ca O Ca O Ca", "tags": "100010111110100100110000101010101110111100001000010111000110101000100110121112112212122212122221121221112221121211222221211111121211212222111122111111111111111", "positions_angstrom": [[10.202, 0.119, 9.738], [2.773, 7.508, 5.908], [5.548, 6.995, 6.713], [3.584, 1.217, 7.654], [2.349, 1.864, 9.94], [3.217, 6.475, 8.419], [10.345, 5.106, 10.399], [2.68, 3.391, 12.15], [3.884, 10.303, 9.88], [4.134, 9.766, 11.392], [8.196, 2.423, 9.279], [2.497, 7.604, 7.508], [1.598, 2.668, 11.111], [8.548, 8.969, 5.751], [0.393, 4.509, 6.487], [0.287, 9.679, 12.31], [6.854, 7.806, 7.224], [10.115, 5.268, 8.85], [3.695, 1.273, 9.255], [7.027, 9.228, 14.81], [9.142, 8.653, 8.321], [6.147, 5.694, 5.951], [2.276, 0.732, 5.521], [8.913, 0.657, 7.288], [0.978, 3.99, 10.468], [10.33, 0.14, 5.143], [0.398, 1.709, 11.714], [8.212, 4.478, 7.194], [10.102, 0.275, 11.348], [4.796, 1.503, 5.371], [8.999, 4.427, 11.003], [2.027, 4.667, 6.441], [2.999, 6.919, 9.885], [7.93, 8.282, 10.913], [4.944, 2.236, 9.665], [0.05, 9.358, 8.741], [5.228, 3.812, 9.384], [3.696, 0.202, 12.641], [5.783, 9.68, 11.477], [2.848, 8.641, 11.673], [6.69, 4.342, 6.652], [7.545, 0.778, 5.027], [4.416, 7.71, 5.756], [2.776, 3.269, 6.031], [7.318, 9.713, 10.812], [5.593, 3.934, 7.794], [2.401, 5.958, 5.473], [9.656, 5.201, 7.303], [9.346, 6.672, 6.692], [8.462, 0.218, 11.69], [8.824, 0.057, 5.756], [3.41, 4.874, 11.639], [1.824, 7.416, 10.87], [0.973, 8.428, 9.758], [1.202, 10.078, 5.848], [2.55, 5.073, 7.929], [4.798, 6.534, 8.073], [0.223, 6.52, 11.112], [3.988, 4.58, 10.106], [6.364, 1.635, 5.784], [6.554, 4.316, 10.182], [6.475, 1.238, 7.366], [7.837, 3.374, 10.555], [3.366, 1.736, 6.138], [7.773, 1.135, 8.35], [0.888, 9.844, 7.439], [6.256, 10.066, 15.984], [8.456, 7.984, 7.016], [6.737, 3.186, 5.539], [2.389, 6.083, 11.978], [7.271, 10.495, 9.393], [1.851, 8.677, 5.255], [4.378, 3.032, 18.691], [4.12, 2.108, 22.425], [7.323, 2.69, 11.929], [6.113, 3.019, 16.07], [0.729, 8.617, 18.699], [2.368, 0.96, 22.849], [7.55, 3.235, 14.589], [4.28, 3.732, 16.85], [2.366, 10.026, 21.322], [5.872, 10.024, 21.32], [6.287, 2.297, 18.076], [4.119, 3.361, 20.843], [9.416, 9.554, 19.212], [5.871, 8.651, 22.79], [9.369, 8.65, 22.801], [7.63, 8.613, 20.838], [6.075, 1.079, 15.43], [2.367, 6.212, 22.85], [5.865, 10.052, 19.259], [4.119, 0.636, 21.034], [9.367, 4.77, 21.326], [7.619, 5.889, 21.03], [5.87, 0.959, 22.848], [2.063, 10.055, 19.205], [7.464, 8.875, 18.754], [4.119, 7.359, 22.422], [1.048, 7.013, 15.9], [0.611, 8.613, 20.838], [7.621, 3.363, 20.841], [8.285, 7.506, 17.428], [5.834, 4.653, 19.201], [5.008, 3.27, 14.368], [0.618, 0.64, 21.033], [2.366, 4.772, 21.328], [4.118, 5.886, 21.035], [8.147, 3.015, 18.691], [7.759, 4.123, 17.017], [5.87, 3.401, 22.796], [5.714, 5.906, 16.728], [7.621, 0.64, 21.03], [3.622, 1.289, 18.242], [3.127, 7.95, 18.243], [0.618, 3.362, 20.846], [2.365, 8.652, 22.79], [5.869, 6.211, 22.849], [7.621, 2.106, 22.424], [5.869, 4.773, 21.325], [7.11, 5.914, 18.074], [4.12, 8.611, 20.838], [2.845, 4.676, 18.94], [0.571, 5.057, 15.711], [3.987, 6.173, 17.832], [0.679, 6.798, 17.928], [9.426, 0.138, 14.946], [9.014, 4.782, 19.165], [7.62, 7.359, 22.421], [0.268, 9.129, 16.789], [9.365, 3.399, 22.8], [1.962, 9.816, 13.461], [8.881, 8.939, 15.774], [0.616, 7.36, 22.423], [2.929, 6.198, 16.209], [9.366, 6.207, 22.851], [9.369, 10.021, 21.324], [9.369, 0.956, 22.851], [0.616, 5.887, 21.035], [4.042, 9.797, 18.449], [1.896, 8.235, 14.54], [4.9, 9.537, 16.653], [6.428, 4.152, 13.087], [2.369, 3.401, 22.801], [0.618, 2.106, 22.428], [4.66, 5.062, 12.614], [2.044, 0.834, 14.677], [3.824, 1.508, 14.03], [7.505, 10.06, 17.092], [7.763, 1.062, 13.752], [0.61, 4.6, 18.106], [8.88, 5.055, 15.116], [7.595, 5.646, 13.364], [0.637, 1.659, 19.445], [9.888, 2.256, 18.144], [3.236, 4.571, 14.769], [9.657, 7.348, 14.835], [8.904, 7.269, 12.502], [6.064, 7.392, 18.889], [0.494, 0.914, 16.246]]}, "run_times": ["melt and quench of 2 cells with the learned potential PET-MAD, 64 runs (159 atoms): 1,928 to 5,851 s each on 4 vCPUs (AMD EPYC, Intel Xeon).", "r²SCAN relaxation, 124 runs (159 atoms): 124 to 1,254 s each on 16 vCPUs (AMD EPYC, Intel Xeon).", "HSE06 single point, 4 runs (159 atoms): 362 to 1,818 s each on 16 vCPUs (AMD EPYC, Intel Xeon)."]}